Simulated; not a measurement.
{"formula": "C10H14Cl2CoN2O2", "space_group": "P-1", "property": "refractive index and optical absorption", "method": {"name": "r²SCAN+rVV10 by independent particles, moved to HSE06's gap, without excitons, local fields, phonons or spin–orbit coupling", "program": "dft", "known_error": "We have no test on magnets, and in our tests on 54 other crystals with direct gaps over 1.2 eV, it missed the refractive index measured below the gap by 3% on average."}, "notes": ["The onsets share the error of HSE06's gap. In our tests on 44 magnetic insulators of 3d metals, HSE06 missed the measured gap, mostly an edge of absorption, by 0.7 eV on average, and was usually too wide.", "The remaining notes are on the crystal's structure and ground state.", "Without a U, the gap in r²SCAN+rVV10 of a compound with moments on an open d shell can be several times too narrow.", "r²SCAN+rVV10 can choose the wrong magnetic order, or give one to a crystal that really has none."], "caution": "Some of these results are doubtful; see the notes after them.", "values": {"refractive_index_at_long_wavelengths": 1.69, "electronic_permittivity": 2.86, "refractive_index_at_589_nm": 1.71, "refractive_index_at_589_nm_by_polarisation": {"at 5° from b": 1.57, "at 47° from c": 1.77, "at 25° from a": 1.78}, "birefringence_at_long_wavelengths": 0.198, "birefringence_at_589_nm": 0.21, "abbe_number": 46, "onset_of_direct_absorption_at_1_per_μm_eV": 5.43, "onset_above_band_gap_eV": 1.08, "onset_of_direct_absorption_at_10_per_μm_eV": 5.51, "direct_absorption_at_589_nm_per_μm": 0, "efficiency_of_an_ideal_solar_cell_0.5_μm_thick_by_direct_absorption_percent": 0.0}, "structure": {"cell": {"a": 6.098, "b": 6.448, "c": 8.397, "alpha": 108.15, "beta": 103.51, "gamma": 97.77}, "sites": [["N", "2i", 0.0284, 0.148, 0.2672], ["H", "2i", 0.0895, 0.3827, 0.7628], ["H", "2i", 0.2475, 0.4074, 0.047], ["H", "2i", 0.2975, 0.7878, 0.4564], ["H", "2i", 0.3246, 0.9267, 0.7736], ["H", "2i", 0.3834, 0.2327, 0.333], ["H", "2i", 0.4161, 0.2469, 0.0038], ["H", "2i", 0.4398, 0.3916, 0.6555], ["Co", "1a", 0, 0, 0], ["C", "2i", 0.0733, 0.3165, 0.6241], ["C", "2i", 0.1425, 0.7755, 0.4979], ["C", "2i", 0.1579, 0.8555, 0.6747], ["C", "2i", 0.2378, 0.2349, 0.386], ["C", "2i", 0.2675, 0.3223, 0.5643], ["O", "2i", 0.2746, 0.2591, 0.0395], ["Cl", "2i", 0.2739, 0.7622, 0.0704]], "relaxed_in": "r²SCAN+rVV10", "starting_structure": "a measured one from the Crystallography Open Database"}, "ground_state": {"method": "r²SCAN+rVV10", "program": "dft", "energy_above_hull_meV_per_atom": 167, "magnetic_order": "antiferromagnetic"}, "notes_on_the_results": {"notes": ["Every transition is moved up by 2.56 eV, which makes the least direct gap 4.35 eV, as in HSE06. That is also its band gap, to within 0.02 eV.", "The transition across r²SCAN+rVV10's least direct gap is forbidden or nearly so: its Kane energy 2|p|²/m is under 0.01 eV. No transition at that point up to 3.0 eV higher has a mean Kane energy of 1 eV.", "Direct absorption that is under 1 per μm, but can still matter in a thick piece, begins at the least direct gap of 4.35 eV.", "Some polarisation reaches 1 per μm at 5.34 eV, and at 5.75 eV all of them do, a spread of 0.41 eV. The first polarisation lies at 6° from a and the last at 28° from a, 34° apart. In between, the strongest absorption falls back to 1.1 per μm, at 5.42 eV.", "Up to 11 eV, the mean ε₂, smoothed by 0.1 eV, has peaks of 0.66 at 5.6 eV and 5.3 at 7.9 eV.", "The shift exceeds the gap that it corrects, so the strength of the absorption near the edge is uncertain. Where that absorption is strong, the index is uncertain too, even at long wavelengths. In a magnet one shift for all transitions is crude, and those within an ion's own shell, which colour many such crystals, are missing.", "The remaining notes are on the crystal's structure and ground state.", "Its volume ends 6% smaller than in the measured structure from which it began. The calculation leaves out thermal and zero-point expansion."]}, "run_times": {"this_property": ["HSE06 single point with band energies (62 atoms, 18 k-points, bands at 6 k-points, spin-polarised): 4.9 min on 32 vCPUs (Intel Xeon).", "r²SCAN+rVV10 single point with independent-particle optics (62 atoms, 72 k-points, 263 bands, k·p interpolation between the k-points, spin-polarised): 3.2 min on 16 vCPUs (AMD EPYC).", "r²SCAN+rVV10 single point with independent-particle optics (62 atoms, 72 k-points, 1 k-point for the optics, 90 empty bands, spin-polarised): 3.2 min on 16 vCPUs (AMD EPYC).", "Together these used 4.3 vCPU-hours."]}}